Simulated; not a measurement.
{"formula": "Eu2Cu5Al5", "space_group": "Pmmm", "property": "relaxed structure and formation energy", "method": {"name": "r²SCAN", "program": "dft", "known_error": "On alloys and other crystals with few anions or none in our tests, it missed measured formation enthalpies by 0.05 eV per atom and volumes by 1.5% on average. Its competing phases and elements may have used any of our builds. Put on one zero, their energies agreed within 0.13 meV per atom in nine of ten, but about one magnetic run in fifty ended in another state."}, "notes": ["A learned potential took the relaxation's first steps, and DFT finished it. No distortion of lower symmetry was looked for, except any that an order of spins or orbitals brings, so the crystal may be unstable against one.", "The hull is built from a list of measured and predicted phases of these elements, in the same method. Most of those were relaxed by a learned potential and then loosely by DFT, which in a few left the potential's cell as it was.", "In our tests the cohesive energies of 22 transition metals missed by 0.4 eV per atom on average, and a compound carries its elements' errors in proportion.", "The states at the Fermi level are averaged over about 0.1 eV.", "A label such as Eu1 counts that element's sites, in the structure's order.", "Our list of phases has no other structure of this formula, so none was compared.", "r²SCAN puts Eu's filled 4f levels too high, which narrows the gap of a compound of divalent Eu or closes it, and its volume can be 5% too small. It also binds trivalent Eu too weakly, by about 0.6 eV for each Eu atom beyond its usual error, in our test against measurement.", "r²SCAN can choose the wrong magnetic order in a metal."], "values": {"formation_energy_eV_per_atom": -0.368, "energy_above_hull_meV_per_atom": 0, "cohesive_energy_eV_per_atom": 3.85, "band_gap_eV": 0.0, "states_at_fermi_level_per_eV_per_atom": 0.58, "unenhanced_sommerfeld_coefficient_mJ_per_K2_per_mol_of_atoms": 1.37, "density_g_per_cm3": 6.23, "volume_Å3_per_atom": 16.79, "magnetic_order": "antiferromagnetic", "kind_of_order_is_decided_in_this_method": true, "net_moment_μB_per_formula_unit": 0.0, "dimensions_of_bonding": 3, "is_polar": false, "nearest_neighbours_Å": {"Cu–Cu": 2.54, "Cu–Al": 2.55, "Eu–Cu": 3.04}, "neighbours": {"Eu1": "6 Cu at 3.08 Å and 12 Al (4 at 3.38 and 8 at 3.41 Å)", "Eu2": "10 Cu (2 at 3.04, 4 at 3.06 and 4 at 3.38 Å) and 8 Al at 3.29 Å", "Cu1": "4 Cu at 2.54 Å, 4 Al at 2.56 Å and 4 Eu at 3.38 Å [icosahedron]", "Cu2": "5 Cu (2 at 2.54, 1 at 2.97 and 2 at 3.10 Å), 4 Al at 2.55 Å and 3 Eu (2 at 3.06 and 1 at 3.08 Å)", "Cu3": "6 Al (2 at 2.56 and 4 at 2.60 Å), 3 Eu (1 at 3.04 and 2 at 3.08 Å) and 3 Cu (1 at 3.05 and 2 at 3.10 Å)", "Al1": "4 Cu at 2.56 Å, 4 Al at 2.73 Å and 4 Eu at 3.38 Å [icosahedron]", "Al2": "5 Cu (2 at 2.55, 1 at 2.56 and 2 at 2.60 Å), 3 Al (1 at 2.67, 1 at 2.69 and 1 at 2.73 Å) and 4 Eu (2 at 3.29 and 2 at 3.41 Å) [icosahedron]"}, "lowest_mixture_of_other_formulas": [{"formula": "EuCu2Al3", "space_group": "P6/mmm", "share_of_atoms": 0.5, "formation_energy_eV_per_atom": -0.409, "structure_is_from": "the Materials Project"}, {"formula": "EuCu3Al2", "space_group": "Cmmm", "share_of_atoms": 0.5, "formation_energy_eV_per_atom": -0.32, "structure_is_by_analogy": true}], "energy_above_that_mixture_meV_per_atom": -4}, "structure": {"cell": {"a": 4.117, "b": 5.361, "c": 9.131}, "sites": [["Eu", "1a", 0, 0, 0], ["Eu", "1g", 0, 0.5, 0.5], ["Cu", "1d", 0.5, 0, 0.5], ["Cu", "2q", 0, 0, 0.3376], ["Cu", "2r", 0, 0.5, 0.1668], ["Al", "1f", 0.5, 0.5, 0], ["Al", "4v", 0.5, 0.249, 0.2602]], "relaxed_in": "r²SCAN", "before_relaxation": {"source": "a guess, made by putting other elements into another crystal's structure, and relaxing or resizing it with learned potentials", "space_group": "Pmmm", "cell": {"a": 4.102, "b": 5.349, "c": 9.158}, "sites": [["Eu", "1a", 0, 0, 0], ["Eu", "1g", 0, 0.5, 0.5], ["Cu", "1d", 0.5, 0, 0.5], ["Cu", "2q", 0, 0, 0.3375], ["Cu", "2r", 0, 0.5, 0.1692], ["Al", "1f", 0.5, 0.5, 0], ["Al", "4v", 0.5, 0.2492, 0.2595]]}}, "notes_on_the_results": {"notes": ["The formation energy is relative to distorted bcc Eu (antiferromagnetic in r²SCAN), fcc Cu and fcc Al.", "The relaxed crystal is itself among the listed phases, one built by analogy with a form of Eu₂Ag₅Al₅."]}, "run_times": {"relaxation_and_ground_state": ["The learned potential PET-OMat, first guess at the structure, which DFT may not use (12 atoms): 9 s on 4 vCPUs (AMD EPYC).", "r²SCAN single point (12 atoms, 48 k-points, spin-polarised): 8 s on 4 vCPUs (AMD EPYC).", "r²SCAN single point, 18 runs (spin-polarised): from 6 s (12 atoms, 240 k-points, light settings) to 1.7 min (48 atoms, 60 k-points, light settings) on 16 vCPUs, summing to 8.9 min.", "r²SCAN relaxation, 5 runs (spin-polarised): from 22 s (12 atoms, 180 k-points, 5 steps) to 76 s (24 atoms, 224 k-points, 4 steps) on 16 vCPUs (Intel Xeon), summing to 3.4 min.", "r²SCAN single point with band energies (24 atoms, 224 k-points, bands at 125 k-points, spin-polarised): 1.8 min on 16 vCPUs (Intel Xeon).", "Together these used 3.8 vCPU-hours."]}}